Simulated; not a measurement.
{"series": "the dangling bonds of one stack, in a stack of amorphous HfO₂ on monolayer WS₂", "what_changes": "its site", "about": "These values are gathered from the members' own records, and the series may have further members that aren't given here. A pair of members is compared in the methods that have both. The methods disagree on it if two put it in opposite orders, each by more than any stated margin, and it's otherwise too close to tell if one is within that margin. Signs are counted likewise. A percentage is null where the mean size is within the margin. Agreement between methods doesn't show that they're right.", "quantities": [{"quantity": "the level +1/0, in eV over the valence edge of monolayer WS₂", "methods_and_checks": ["Plane-wave PAW DFT, with waves that fade out about a cutoff of 510 eV and end at 561, the one k-point (¼, ¼, ¼) and 0.01 eV of Gaussian smearing. The meta-GGA r²SCAN and the screened hybrid HSE06 each relaxed all the atoms, at a fixed lattice. In this stack r²SCAN has rVV10 and HSE06 has D3(BJ), and the others have no dispersion. In the model that corrects for periodic images, the sheet has its bulk crystal's permittivities over one layer's spacing, and a further 0.6 Å of vacuum, with smoothed edges, parts it from the insulator on each side. That width was fitted to the far atoms' potentials in 58 charged states of such stacks with glasses, and in five with h-BN. Each cell is a periodic stack of 200 to 350 atoms or so, and a charge's images are corrected for in a model of layered dielectrics. Each charge has the lowest form that a search found near that site with the charge kept at the defect. Where a level lies outside the stack's gap, one of its charges is only metastable, and may lie several eV over a form that gives its carrier to the bands. A layer's band edges are calculated apart, in the same functional on a k-mesh, and lined up by the potential at its inner atoms. They are the bulk material's, and lack a thin layer's confinement, though a monolayer's are those of the lone sheet. A crystal's have r²SCAN's shift from spin–orbit coupling, which nothing else has, and a glass's lie in the tails of its bands. Against 10 measured levels of dangling bonds at Si and SiC under SiO₂, HSE06 was 0.58 eV off on average (28% of the gap). That failed our check, as it did no better between like cases than predicting no change. On Si its +1/0 levels were on average 0.31 eV too low (28%), and its 0/−1 levels 0.13 eV too high (12%). On SiC those of a C adatom over a second-layer C, which may not be the measured centre, were 2.01 eV too high (62%). Against 46 measured levels of main-group defects in bulk crystals, placed in the middle of such stacks' channels, HSE06 gave a value for 43, and was 0.13 eV off on average (7% of the gap). That missed our marks, but beat predicting no change between like cases. Against 24 measured levels of transition metals placed likewise, HSE06 was 0.18 eV off on average (13% of the gap). That passed our check. Against 9 measured levels in insulators, which are less surely assigned, HSE06 gave a value for 7, and was 0.54 eV off on average (8% of the insulator's calculated gap), mostly too low. That missed our marks, but beat predicting no change between like cases. Against 36 measured valence offsets at insulators, HSE06 was 0.73 eV off on average (36% of their size), mostly too low. That missed our marks, but beat predicting no change between like cases. HSE06's isotropic hyperfine couplings were a median of 22% from 9 measured ones. That missed our marks, but beat predicting no change between like cases."], "members": [{"member": "a dangling bond on O, backed by one Hf, 2.0 Å into the amorphous HfO₂ from interface 1, monolayer WS₂ under amorphous HfO₂ (at H194)", "note": "In HSE06 these two charges are never the lowest together.", "HSE06": 0.47, "HISS": 0.55, "TASK": -0.1, "r²SCAN": -0.11}, {"member": "a dangling bond on O, backed by three Hf, 1.5 Å into the amorphous HfO₂ from interface 2, monolayer WS₂ over amorphous HfO₂ (at H196)", "note": "In HSE06 these two charges are never the lowest together. In HSE06's charge +1 every held start rebonded, so that the defect left the site at which it was made, or spread into the glass. A level to a charge that stayed includes that rearrangement, which needn't be undone when the carrier returns.", "HSE06": 0.37, "HISS": 0.45, "TASK": -0.01, "r²SCAN": -0.14}, {"member": "a dangling bond on O, backed by two Hf, 1.2 Å into the amorphous HfO₂ from interface 1, monolayer WS₂ under amorphous HfO₂ (at H193)", "note": "In HSE06 these two charges are never the lowest together.", "HSE06": 0.07, "HISS": 0.14, "TASK": -0.42}], "agreement": {"margin": 0.05, "HISS against HSE06": {"on_each_member's_sign": {"agree": 3, "disagree": 0}, "on_each_pair's_order": {"agree": 3, "disagree": 0}, "mean_difference": 0.0767, "mean_absolute_difference_as_percent_of_the_mean_size": 25.3, "mean_absolute_difference_in_changes_between_members_as_percent_of_their_mean_size": 2.5}, "TASK against HSE06": {"on_each_member's_sign": {"agree": 0, "disagree": 2, "too_close_to_tell": 1}, "on_each_pair's_order": {"agree": 2, "disagree": 1}, "mean_difference": -0.48, "mean_absolute_difference_as_percent_of_the_mean_size": 158.2, "mean_absolute_difference_in_changes_between_members_as_percent_of_their_mean_size": 47.5}, "r²SCAN against HSE06": {"on_each_member's_sign": {"agree": 0, "disagree": 2}, "on_each_pair's_order": {"agree": 0, "disagree": 0, "too_close_to_tell": 1}, "mean_difference": -0.545, "mean_absolute_difference_as_percent_of_the_mean_size": 129.8, "mean_absolute_difference_in_changes_between_members_as_percent_of_their_mean_size": 70.0}}}, {"quantity": "the level +1/−1, in eV over the valence edge of monolayer WS₂", "methods_and_checks": ["Plane-wave PAW DFT, with waves that fade out about a cutoff of 510 eV and end at 561, the one k-point (¼, ¼, ¼) and 0.01 eV of Gaussian smearing. The meta-GGA r²SCAN and the screened hybrid HSE06 each relaxed all the atoms, at a fixed lattice. In this stack r²SCAN has rVV10 and HSE06 has D3(BJ), and the others have no dispersion. In the model that corrects for periodic images, the sheet has its bulk crystal's permittivities over one layer's spacing, and a further 0.6 Å of vacuum, with smoothed edges, parts it from the insulator on each side. That width was fitted to the far atoms' potentials in 58 charged states of such stacks with glasses, and in five with h-BN. Each cell is a periodic stack of 200 to 350 atoms or so, and a charge's images are corrected for in a model of layered dielectrics. Each charge has the lowest form that a search found near that site with the charge kept at the defect. Where a level lies outside the stack's gap, one of its charges is only metastable, and may lie several eV over a form that gives its carrier to the bands. A layer's band edges are calculated apart, in the same functional on a k-mesh, and lined up by the potential at its inner atoms. They are the bulk material's, and lack a thin layer's confinement, though a monolayer's are those of the lone sheet. A crystal's have r²SCAN's shift from spin–orbit coupling, which nothing else has, and a glass's lie in the tails of its bands. Against 10 measured levels of dangling bonds at Si and SiC under SiO₂, HSE06 was 0.58 eV off on average (28% of the gap). That failed our check, as it did no better between like cases than predicting no change. On Si its +1/0 levels were on average 0.31 eV too low (28%), and its 0/−1 levels 0.13 eV too high (12%). On SiC those of a C adatom over a second-layer C, which may not be the measured centre, were 2.01 eV too high (62%). Against 46 measured levels of main-group defects in bulk crystals, placed in the middle of such stacks' channels, HSE06 gave a value for 43, and was 0.13 eV off on average (7% of the gap). That missed our marks, but beat predicting no change between like cases. Against 24 measured levels of transition metals placed likewise, HSE06 was 0.18 eV off on average (13% of the gap). That passed our check. Against 9 measured levels in insulators, which are less surely assigned, HSE06 gave a value for 7, and was 0.54 eV off on average (8% of the insulator's calculated gap), mostly too low. That missed our marks, but beat predicting no change between like cases. Against 36 measured valence offsets at insulators, HSE06 was 0.73 eV off on average (36% of their size), mostly too low. That missed our marks, but beat predicting no change between like cases. HSE06's isotropic hyperfine couplings were a median of 22% from 9 measured ones. That missed our marks, but beat predicting no change between like cases."], "members": [{"member": "a dangling bond on O, backed by one Hf, 2.0 Å into the amorphous HfO₂ from interface 1, monolayer WS₂ under amorphous HfO₂ (at H194)", "HSE06": 0.44, "HISS": 0.55, "TASK": 0.02, "r²SCAN": 0.05}, {"member": "a dangling bond on O, backed by three Hf, 1.5 Å into the amorphous HfO₂ from interface 2, monolayer WS₂ over amorphous HfO₂ (at H196)", "note": "In HSE06's charge +1 every held start rebonded, so that the defect left the site at which it was made, or spread into the glass. A level to a charge that stayed includes that rearrangement, which needn't be undone when the carrier returns.", "HSE06": 0.15, "HISS": 0.2, "TASK": -0.12, "r²SCAN": -0.2}, {"member": "a dangling bond on O, backed by two Hf, 1.2 Å into the amorphous HfO₂ from interface 1, monolayer WS₂ under amorphous HfO₂ (at H193)", "HSE06": -0.15, "HISS": -0.07, "TASK": -0.53}], "agreement": {"margin": 0.05, "HISS against HSE06": {"on_each_member's_sign": {"agree": 3, "disagree": 0}, "on_each_pair's_order": {"agree": 3, "disagree": 0}, "mean_difference": 0.08, "mean_absolute_difference_as_percent_of_the_mean_size": 32.4, "mean_absolute_difference_in_changes_between_members_as_percent_of_their_mean_size": 10.2}, "TASK against HSE06": {"on_each_member's_sign": {"agree": 1, "disagree": 1, "too_close_to_tell": 1}, "on_each_pair's_order": {"agree": 3, "disagree": 0}, "mean_difference": -0.357, "mean_absolute_difference_as_percent_of_the_mean_size": 144.6, "mean_absolute_difference_in_changes_between_members_as_percent_of_their_mean_size": 25.4}, "r²SCAN against HSE06": {"on_each_member's_sign": {"agree": 0, "disagree": 1, "too_close_to_tell": 1}, "on_each_pair's_order": {"agree": 1, "disagree": 0}, "mean_difference": -0.37, "mean_absolute_difference_as_percent_of_the_mean_size": 125.4, "mean_absolute_difference_in_changes_between_members_as_percent_of_their_mean_size": 13.8}}}, {"quantity": "the level 0/−1, in eV over the valence edge of monolayer WS₂", "methods_and_checks": ["Plane-wave PAW DFT, with waves that fade out about a cutoff of 510 eV and end at 561, the one k-point (¼, ¼, ¼) and 0.01 eV of Gaussian smearing. The meta-GGA r²SCAN and the screened hybrid HSE06 each relaxed all the atoms, at a fixed lattice. In this stack r²SCAN has rVV10 and HSE06 has D3(BJ), and the others have no dispersion. In the model that corrects for periodic images, the sheet has its bulk crystal's permittivities over one layer's spacing, and a further 0.6 Å of vacuum, with smoothed edges, parts it from the insulator on each side. That width was fitted to the far atoms' potentials in 58 charged states of such stacks with glasses, and in five with h-BN. Each cell is a periodic stack of 200 to 350 atoms or so, and a charge's images are corrected for in a model of layered dielectrics. Each charge has the lowest form that a search found near that site with the charge kept at the defect. Where a level lies outside the stack's gap, one of its charges is only metastable, and may lie several eV over a form that gives its carrier to the bands. A layer's band edges are calculated apart, in the same functional on a k-mesh, and lined up by the potential at its inner atoms. They are the bulk material's, and lack a thin layer's confinement, though a monolayer's are those of the lone sheet. A crystal's have r²SCAN's shift from spin–orbit coupling, which nothing else has, and a glass's lie in the tails of its bands. Against 10 measured levels of dangling bonds at Si and SiC under SiO₂, HSE06 was 0.58 eV off on average (28% of the gap). That failed our check, as it did no better between like cases than predicting no change. On Si its +1/0 levels were on average 0.31 eV too low (28%), and its 0/−1 levels 0.13 eV too high (12%). On SiC those of a C adatom over a second-layer C, which may not be the measured centre, were 2.01 eV too high (62%). Against 46 measured levels of main-group defects in bulk crystals, placed in the middle of such stacks' channels, HSE06 gave a value for 43, and was 0.13 eV off on average (7% of the gap). That missed our marks, but beat predicting no change between like cases. Against 24 measured levels of transition metals placed likewise, HSE06 was 0.18 eV off on average (13% of the gap). That passed our check. Against 9 measured levels in insulators, which are less surely assigned, HSE06 gave a value for 7, and was 0.54 eV off on average (8% of the insulator's calculated gap), mostly too low. That missed our marks, but beat predicting no change between like cases. Against 36 measured valence offsets at insulators, HSE06 was 0.73 eV off on average (36% of their size), mostly too low. That missed our marks, but beat predicting no change between like cases. HSE06's isotropic hyperfine couplings were a median of 22% from 9 measured ones. That missed our marks, but beat predicting no change between like cases."], "members": [{"member": "a dangling bond on O, backed by one Hf, 2.0 Å into the amorphous HfO₂ from interface 1, monolayer WS₂ under amorphous HfO₂ (at H194)", "note": "In HSE06 these two charges are never the lowest together.", "HSE06": 0.41, "HISS": 0.55, "TASK": 0.14, "r²SCAN": 0.21}, {"member": "a dangling bond on O, backed by three Hf, 1.5 Å into the amorphous HfO₂ from interface 2, monolayer WS₂ over amorphous HfO₂ (at H196)", "note": "In HSE06 these two charges are never the lowest together. In HSE06's charge +1 every held start rebonded, so that the defect left the site at which it was made, or spread into the glass. A level to a charge that stayed includes that rearrangement, which needn't be undone when the carrier returns.", "HSE06": -0.07, "HISS": -0.05, "TASK": -0.22, "r²SCAN": -0.26}, {"member": "a dangling bond on O, backed by three Hf, 1.9 Å into the amorphous HfO₂ from interface 1, monolayer WS₂ under amorphous HfO₂ (at H191)", "HSE06": -0.64, "HISS": -0.49, "TASK": -0.99}, {"member": "a dangling bond on O, backed by two Hf, 1.2 Å into the amorphous HfO₂ from interface 1, monolayer WS₂ under amorphous HfO₂ (at H192)", "HSE06": 0.0, "HISS": 0.15, "TASK": -0.21, "r²SCAN": -0.22}, {"member": "a dangling bond on O, backed by two Hf, 1.2 Å into the amorphous HfO₂ from interface 1, monolayer WS₂ under amorphous HfO₂ (at H193)", "note": "In HSE06 these two charges are never the lowest together.", "HSE06": -0.38, "HISS": -0.27, "TASK": -0.63}], "agreement": {"margin": 0.05, "HISS against HSE06": {"on_each_member's_sign": {"agree": 3, "disagree": 0, "too_close_to_tell": 2}, "on_each_pair's_order": {"agree": 10, "disagree": 0}, "mean_difference": 0.114, "mean_absolute_difference_as_percent_of_the_mean_size": 38.0, "mean_absolute_difference_in_changes_between_members_as_percent_of_their_mean_size": 12.1}, "TASK against HSE06": {"on_each_member's_sign": {"agree": 4, "disagree": 0, "too_close_to_tell": 1}, "on_each_pair's_order": {"agree": 9, "disagree": 0, "too_close_to_tell": 1}, "mean_difference": -0.246, "mean_absolute_difference_as_percent_of_the_mean_size": 82.0, "mean_absolute_difference_in_changes_between_members_as_percent_of_their_mean_size": 18.5}, "r²SCAN against HSE06": {"on_each_member's_sign": {"agree": 2, "disagree": 0, "too_close_to_tell": 1}, "on_each_pair's_order": {"agree": 2, "disagree": 0, "too_close_to_tell": 1}, "mean_difference": -0.203, "mean_absolute_difference_as_percent_of_the_mean_size": 127.1, "mean_absolute_difference_in_changes_between_members_as_percent_of_their_mean_size": 6.2}}}, {"quantity": "the formation energy of charge +1, in eV, from the site with its H, with atoms exchanged with their elements and the Fermi level at the valence edge of monolayer WS₂", "methods_and_checks": ["Plane-wave PAW DFT, with waves that fade out about a cutoff of 510 eV and end at 561, the one k-point (¼, ¼, ¼) and 0.01 eV of Gaussian smearing. The meta-GGA r²SCAN and the screened hybrid HSE06 each relaxed all the atoms, at a fixed lattice. In this stack r²SCAN has rVV10 and HSE06 has D3(BJ), and the others have no dispersion. In the model that corrects for periodic images, the sheet has its bulk crystal's permittivities over one layer's spacing, and a further 0.6 Å of vacuum, with smoothed edges, parts it from the insulator on each side. That width was fitted to the far atoms' potentials in 58 charged states of such stacks with glasses, and in five with h-BN. Each cell is a periodic stack of 200 to 350 atoms or so, and a charge's images are corrected for in a model of layered dielectrics. Each charge has the lowest form that a search found near that site with the charge kept at the defect. Where a level lies outside the stack's gap, one of its charges is only metastable, and may lie several eV over a form that gives its carrier to the bands. A layer's band edges are calculated apart, in the same functional on a k-mesh, and lined up by the potential at its inner atoms. They are the bulk material's, and lack a thin layer's confinement, though a monolayer's are those of the lone sheet. A crystal's have r²SCAN's shift from spin–orbit coupling, which nothing else has, and a glass's lie in the tails of its bands. Against 10 measured levels of dangling bonds at Si and SiC under SiO₂, HSE06 was 0.58 eV off on average (28% of the gap). That failed our check, as it did no better between like cases than predicting no change. On Si its +1/0 levels were on average 0.31 eV too low (28%), and its 0/−1 levels 0.13 eV too high (12%). On SiC those of a C adatom over a second-layer C, which may not be the measured centre, were 2.01 eV too high (62%). Against 46 measured levels of main-group defects in bulk crystals, placed in the middle of such stacks' channels, HSE06 gave a value for 43, and was 0.13 eV off on average (7% of the gap). That missed our marks, but beat predicting no change between like cases. Against 24 measured levels of transition metals placed likewise, HSE06 was 0.18 eV off on average (13% of the gap). That passed our check. Against 9 measured levels in insulators, which are less surely assigned, HSE06 gave a value for 7, and was 0.54 eV off on average (8% of the insulator's calculated gap), mostly too low. That missed our marks, but beat predicting no change between like cases. Against 36 measured valence offsets at insulators, HSE06 was 0.73 eV off on average (36% of their size), mostly too low. That missed our marks, but beat predicting no change between like cases. HSE06's isotropic hyperfine couplings were a median of 22% from 9 measured ones. That missed our marks, but beat predicting no change between like cases."], "members": [{"member": "a dangling bond on O, backed by one Hf, 2.0 Å into the amorphous HfO₂ from interface 1, monolayer WS₂ under amorphous HfO₂ (at H194)", "HSE06": 2.58, "HISS": 2.52, "r²SCAN": 2.82}, {"member": "a dangling bond on O, backed by three Hf, 1.5 Å into the amorphous HfO₂ from interface 2, monolayer WS₂ over amorphous HfO₂ (at H196)", "note": "In HSE06's charge +1 every held start rebonded, so that the defect left the site at which it was made, or spread into the glass. A level to a charge that stayed includes that rearrangement, which needn't be undone when the carrier returns.", "HSE06": 2.36, "HISS": 2.38, "r²SCAN": 2.63}, {"member": "a dangling bond on O, backed by two Hf, 1.2 Å into the amorphous HfO₂ from interface 1, monolayer WS₂ under amorphous HfO₂ (at H193)", "HSE06": 2.94, "HISS": 2.91}], "agreement": {"margin": 0.05, "all methods": {"on_each_member's_sign": {"agree": 3, "disagree": 0}, "on_each_pair's_order": {"agree": 3, "disagree": 0}}, "HISS against HSE06": {"on_each_member's_sign": {"agree": 3, "disagree": 0}, "on_each_pair's_order": {"agree": 3, "disagree": 0}, "mean_difference": -0.0233, "mean_absolute_difference_as_percent_of_the_mean_size": 1.4, "mean_absolute_difference_in_changes_between_members_as_percent_of_their_mean_size": 13.8}, "r²SCAN against HSE06": {"on_each_member's_sign": {"agree": 2, "disagree": 0}, "on_each_pair's_order": {"agree": 1, "disagree": 0}, "mean_difference": 0.255, "mean_absolute_difference_as_percent_of_the_mean_size": 10.3, "mean_absolute_difference_in_changes_between_members_as_percent_of_their_mean_size": 13.6}}}, {"quantity": "the formation energy of charge 0, in eV, from the site with its H, with atoms exchanged with their elements", "methods_and_checks": ["Plane-wave PAW DFT, with waves that fade out about a cutoff of 510 eV and end at 561, the one k-point (¼, ¼, ¼) and 0.01 eV of Gaussian smearing. The meta-GGA r²SCAN and the screened hybrid HSE06 each relaxed all the atoms, at a fixed lattice. In this stack r²SCAN has rVV10 and HSE06 has D3(BJ), and the others have no dispersion. In the model that corrects for periodic images, the sheet has its bulk crystal's permittivities over one layer's spacing, and a further 0.6 Å of vacuum, with smoothed edges, parts it from the insulator on each side. That width was fitted to the far atoms' potentials in 58 charged states of such stacks with glasses, and in five with h-BN. Each cell is a periodic stack of 200 to 350 atoms or so, and a charge's images are corrected for in a model of layered dielectrics. Each charge has the lowest form that a search found near that site with the charge kept at the defect. Where a level lies outside the stack's gap, one of its charges is only metastable, and may lie several eV over a form that gives its carrier to the bands. A layer's band edges are calculated apart, in the same functional on a k-mesh, and lined up by the potential at its inner atoms. They are the bulk material's, and lack a thin layer's confinement, though a monolayer's are those of the lone sheet. A crystal's have r²SCAN's shift from spin–orbit coupling, which nothing else has, and a glass's lie in the tails of its bands. Against 10 measured levels of dangling bonds at Si and SiC under SiO₂, HSE06 was 0.58 eV off on average (28% of the gap). That failed our check, as it did no better between like cases than predicting no change. On Si its +1/0 levels were on average 0.31 eV too low (28%), and its 0/−1 levels 0.13 eV too high (12%). On SiC those of a C adatom over a second-layer C, which may not be the measured centre, were 2.01 eV too high (62%). Against 46 measured levels of main-group defects in bulk crystals, placed in the middle of such stacks' channels, HSE06 gave a value for 43, and was 0.13 eV off on average (7% of the gap). That missed our marks, but beat predicting no change between like cases. Against 24 measured levels of transition metals placed likewise, HSE06 was 0.18 eV off on average (13% of the gap). That passed our check. Against 9 measured levels in insulators, which are less surely assigned, HSE06 gave a value for 7, and was 0.54 eV off on average (8% of the insulator's calculated gap), mostly too low. That missed our marks, but beat predicting no change between like cases. Against 36 measured valence offsets at insulators, HSE06 was 0.73 eV off on average (36% of their size), mostly too low. That missed our marks, but beat predicting no change between like cases. HSE06's isotropic hyperfine couplings were a median of 22% from 9 measured ones. That missed our marks, but beat predicting no change between like cases."], "members": [{"member": "a dangling bond on O, backed by one Hf, 2.0 Å into the amorphous HfO₂ from interface 1, monolayer WS₂ under amorphous HfO₂ (at H194)", "HSE06": 3.06, "HISS": 3.06, "r²SCAN": 2.71}, {"member": "a dangling bond on O, backed by three Hf, 1.5 Å into the amorphous HfO₂ from interface 2, monolayer WS₂ over amorphous HfO₂ (at H196)", "note": "In HSE06's charge +1 every held start rebonded, so that the defect left the site at which it was made, or spread into the glass. A level to a charge that stayed includes that rearrangement, which needn't be undone when the carrier returns.", "HSE06": 2.73, "HISS": 2.83, "r²SCAN": 2.49}, {"member": "a dangling bond on O, backed by three Hf, 1.9 Å into the amorphous HfO₂ from interface 1, monolayer WS₂ under amorphous HfO₂ (at H191)", "HSE06": 2.98, "HISS": 2.9}, {"member": "a dangling bond on O, backed by two Hf, 1.2 Å into the amorphous HfO₂ from interface 1, monolayer WS₂ under amorphous HfO₂ (at H192)", "HSE06": 2.88, "HISS": 2.85, "r²SCAN": 2.66}, {"member": "a dangling bond on O, backed by two Hf, 1.2 Å into the amorphous HfO₂ from interface 1, monolayer WS₂ under amorphous HfO₂ (at H193)", "HSE06": 3.01, "HISS": 3.05}], "agreement": {"margin": 0.05, "all methods": {"on_each_member's_sign": {"agree": 5, "disagree": 0}, "on_each_pair's_order": {"agree": 5, "disagree": 0, "too_close_to_tell": 5}}, "HISS against HSE06": {"on_each_member's_sign": {"agree": 5, "disagree": 0}, "on_each_pair's_order": {"agree": 6, "disagree": 0, "too_close_to_tell": 4}, "mean_difference": 0.006, "mean_absolute_difference_as_percent_of_the_mean_size": 1.7, "mean_absolute_difference_in_changes_between_members_as_percent_of_their_mean_size": 54.4}, "r²SCAN against HSE06": {"on_each_member's_sign": {"agree": 3, "disagree": 0}, "on_each_pair's_order": {"agree": 2, "disagree": 0, "too_close_to_tell": 1}, "mean_difference": -0.27, "mean_absolute_difference_as_percent_of_the_mean_size": 9.3, "mean_absolute_difference_in_changes_between_members_as_percent_of_their_mean_size": 39.4}}}, {"quantity": "the formation energy of charge −1, in eV, from the site with its H, with atoms exchanged with their elements and the Fermi level at the valence edge of monolayer WS₂", "methods_and_checks": ["Plane-wave PAW DFT, with waves that fade out about a cutoff of 510 eV and end at 561, the one k-point (¼, ¼, ¼) and 0.01 eV of Gaussian smearing. The meta-GGA r²SCAN and the screened hybrid HSE06 each relaxed all the atoms, at a fixed lattice. In this stack r²SCAN has rVV10 and HSE06 has D3(BJ), and the others have no dispersion. In the model that corrects for periodic images, the sheet has its bulk crystal's permittivities over one layer's spacing, and a further 0.6 Å of vacuum, with smoothed edges, parts it from the insulator on each side. That width was fitted to the far atoms' potentials in 58 charged states of such stacks with glasses, and in five with h-BN. Each cell is a periodic stack of 200 to 350 atoms or so, and a charge's images are corrected for in a model of layered dielectrics. Each charge has the lowest form that a search found near that site with the charge kept at the defect. Where a level lies outside the stack's gap, one of its charges is only metastable, and may lie several eV over a form that gives its carrier to the bands. A layer's band edges are calculated apart, in the same functional on a k-mesh, and lined up by the potential at its inner atoms. They are the bulk material's, and lack a thin layer's confinement, though a monolayer's are those of the lone sheet. A crystal's have r²SCAN's shift from spin–orbit coupling, which nothing else has, and a glass's lie in the tails of its bands. Against 10 measured levels of dangling bonds at Si and SiC under SiO₂, HSE06 was 0.58 eV off on average (28% of the gap). That failed our check, as it did no better between like cases than predicting no change. On Si its +1/0 levels were on average 0.31 eV too low (28%), and its 0/−1 levels 0.13 eV too high (12%). On SiC those of a C adatom over a second-layer C, which may not be the measured centre, were 2.01 eV too high (62%). Against 46 measured levels of main-group defects in bulk crystals, placed in the middle of such stacks' channels, HSE06 gave a value for 43, and was 0.13 eV off on average (7% of the gap). That missed our marks, but beat predicting no change between like cases. Against 24 measured levels of transition metals placed likewise, HSE06 was 0.18 eV off on average (13% of the gap). That passed our check. Against 9 measured levels in insulators, which are less surely assigned, HSE06 gave a value for 7, and was 0.54 eV off on average (8% of the insulator's calculated gap), mostly too low. That missed our marks, but beat predicting no change between like cases. Against 36 measured valence offsets at insulators, HSE06 was 0.73 eV off on average (36% of their size), mostly too low. That missed our marks, but beat predicting no change between like cases. HSE06's isotropic hyperfine couplings were a median of 22% from 9 measured ones. That missed our marks, but beat predicting no change between like cases."], "members": [{"member": "a dangling bond on O, backed by one Hf, 2.0 Å into the amorphous HfO₂ from interface 1, monolayer WS₂ under amorphous HfO₂ (at H194)", "HSE06": 3.46, "HISS": 3.61, "r²SCAN": 2.93}, {"member": "a dangling bond on O, backed by three Hf, 1.5 Å into the amorphous HfO₂ from interface 2, monolayer WS₂ over amorphous HfO₂ (at H196)", "note": "In HSE06's charge +1 every held start rebonded, so that the defect left the site at which it was made, or spread into the glass. A level to a charge that stayed includes that rearrangement, which needn't be undone when the carrier returns.", "HSE06": 2.66, "HISS": 2.78, "r²SCAN": 2.23}, {"member": "a dangling bond on O, backed by three Hf, 1.9 Å into the amorphous HfO₂ from interface 1, monolayer WS₂ under amorphous HfO₂ (at H191)", "HSE06": 2.35, "HISS": 2.41, "r²SCAN": 1.89}, {"member": "a dangling bond on O, backed by two Hf, 1.2 Å into the amorphous HfO₂ from interface 1, monolayer WS₂ under amorphous HfO₂ (at H192)", "HSE06": 2.88, "HISS": 3.0, "r²SCAN": 2.44}, {"member": "a dangling bond on O, backed by two Hf, 1.2 Å into the amorphous HfO₂ from interface 1, monolayer WS₂ under amorphous HfO₂ (at H193)", "HSE06": 2.63, "HISS": 2.78, "r²SCAN": 2.18}], "agreement": {"margin": 0.05, "all methods": {"on_each_member's_sign": {"agree": 5, "disagree": 0}, "on_each_pair's_order": {"agree": 9, "disagree": 0, "too_close_to_tell": 1}}, "HISS against HSE06": {"on_each_member's_sign": {"agree": 5, "disagree": 0}, "on_each_pair's_order": {"agree": 9, "disagree": 0, "too_close_to_tell": 1}, "mean_difference": 0.12, "mean_absolute_difference_as_percent_of_the_mean_size": 4.3, "mean_absolute_difference_in_changes_between_members_as_percent_of_their_mean_size": 8.5}, "r²SCAN against HSE06": {"on_each_member's_sign": {"agree": 5, "disagree": 0}, "on_each_pair's_order": {"agree": 9, "disagree": 0, "too_close_to_tell": 1}, "mean_difference": -0.462, "mean_absolute_difference_as_percent_of_the_mean_size": 16.5, "mean_absolute_difference_in_changes_between_members_as_percent_of_their_mean_size": 8.9}}}]}